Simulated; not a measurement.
{"formula": "La(SeO3)F", "space_group": "P2_1/c", "property": "orbital make-up of the electronic states", "method": {"name": "r²SCAN, with Löwdin's projections of the states", "program": "our DFT code", "known_error": "In our tests on 61 crystals, our DFT code and VASP agreed within 0.05 eV on a centre and 1 point on a share nine times in ten, but another choice of orbitals often changes a share by 10 to 60% of itself, and typically moves a centre by 0.1 eV, or by 0.3 for an early metal's d and 0.7 for a metal's p."}, "notes": ["Our DFT code projects the states on free atoms' orbitals, made orthogonal by Löwdin's method, and our own script averages over energy, so counts and shares are approximate.", "A shell's centre is the mean energy of the middle 80% of its filled states, over all its element's atoms, and its marks are the means around their 10% and 90% points. Its count includes its share of the bonds, so a formally empty shell has one too.", "What a shell has below the lowest energy that is counted, as in the 2s bands of N, O and F, is left out, so its count can be short.", "Energies are from the valence-band top, and states are counted down to −12 eV. A shell may have gaps between its marks, so its centre is a mean and needn't be a level. Weight in a distant band can pull a mark far out, and the centre too.", "The shares of the highest filled and the lowest empty state are means over any states that are degenerate with them. Those within 0.3 eV can differ, since a flatter band nearby can outweigh that state.", "The rest of the states lies in shells that aren't named, such as most elements' outer s, or in no orbital, as between the atoms. Most metals' empty p shells aren't projected on, so their neighbours' counts and shares take in part of that weight.", "The d shell of La is wide enough to take in part of the neighbours' states, so its weight in the filled states can be too high.", "The f shell of La is empty in the free atom, so its count is mixed in from other states, and its weight in the filled states depends much on the projection.", "r²SCAN puts the empty f levels of La too low, so their share of the lowest empty states can be too high.", "These states are calculated without spin–orbit coupling, which would split Se 4p.", "The remaining notes are on the crystal's structure and ground state.", "A crystal with this formula and space group has been made, but this one began from another, predicted structure, and needn't have the same arrangement of atoms.", "The gap in r²SCAN is typically 20 to 30% too narrow, by our tests."], "values": {"filled_shells": {"La 5d": {"electrons_per_atom": 1.0, "centre_eV": -3.23, "lower_mark_eV": -5.6, "upper_mark_eV": -1.1}, "La 4f": {"electrons_per_atom": 0.2, "centre_eV": -2.27, "lower_mark_eV": -4.7, "upper_mark_eV": -0.7}, "Se 4p": {"electrons_per_atom": 2.1, "centre_eV": -4.5, "lower_mark_eV": -5.7, "upper_mark_eV": -0.9}, "O 2p": {"electrons_per_atom": 4.8, "centre_eV": -2.31, "lower_mark_eV": -5.3, "upper_mark_eV": -0.6}, "F 2p": {"electrons_per_atom": 5.5, "centre_eV": -3.04, "lower_mark_eV": -3.9, "upper_mark_eV": -2.1}}, "shares_within_0.3_eV_of_the_valence_band_top_percent": {"O 2p": 68, "Se 4p": 13, "La 5d": 2, "F 2p": 2, "La 4f": 1, "the rest": 14}, "shares_within_0.3_eV_of_the_conduction_band_bottom_percent": {"La 4f": 33, "Se 4p": 32, "La 5d": 12, "O 2p": 11, "the rest": 12}, "shares_of_the_highest_filled_state_percent": {"O 2p": 69, "Se 4p": 12, "F 2p": 2, "La 5d": 2, "La 4f": 1, "the rest": 14}, "shares_of_the_lowest_empty_state_percent": {"Se 4p": 39, "La 4f": 18, "La 5d": 17, "O 2p": 11, "F 2p": 1, "the rest": 14}}, "structure": {"cell": {"a": 6.918, "b": 7.191, "c": 7.596, "beta": 102.03}, "sites": [["La", "4e", 0.1521, 0.129, 0.3181], ["Se", "4e", 0.3481, 0.6101, 0.2874], ["O", "4e", 0.1807, 0.0389, 0.6523], ["O", "4e", 0.1817, 0.7113, 0.7804], ["O", "4e", 0.4922, 0.6772, 0.1457], ["F", "4e", 0.1732, 0.1111, 0.0135]], "relaxed_in": "r²SCAN", "starting_structure": "a guess, made by putting other elements into another crystal's structure, and relaxing or resizing it with learned potentials"}, "ground_state": {"method": "r²SCAN", "program": "our DFT code", "energy_above_hull_meV_per_atom": 22, "magnetic_order": "none"}, "notes_on_the_results": {"notes": ["The remaining notes are on the crystal's structure and ground state.", "Another structure of this formula, one from the Materials Project in space group P2_1/c too but with its atoms arranged differently, lies 18 meV per atom below the crystal."]}, "run_times": {"this_property": ["Our DFT code, r²SCAN single point with density of states (24 atoms, 4×4×4 k-mesh, 8×8×8 k-mesh for the density of states): 2.0 min on 16 vCPUs (Intel Xeon)."]}}